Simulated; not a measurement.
{"formula": "(NH4)2Cu3(PO3F)4", "space_group": "P2_1/c", "property": "Bader charges", "method": {"name": "r²SCAN+U+rVV10 (U = 3 eV on Cu), with Bader's analysis of the density", "program": "our DFT code", "known_error": "In our tests on over 100 crystals, our DFT code's and VASP's mean charges of an element differed by 0.01 e in the median, and by about 0.3 e at most, in perchlorates, where our DFT code's match a calculation with all the electrons."}, "notes": ["Sites are numbered by element in the order of the structure's list, and are given only where an element's atoms differ by 0.05 e or more.", "A Bader charge is not an oxidation state: in a salt it's usually smaller, and in an alloy it also counts how the atoms share the space.", "Our own script averages the atoms' charges, and gives any maximum of the density on a bond between two like atoms of a non-metal or metalloid to those atoms.", "The remaining notes are on the crystal's structure and ground state.", "In our tests on ten oxides and oxychlorides of divalent Cu, the gap in r²SCAN with a U missed measured ones by 0.4 eV on average, and was from 1.0 too narrow to 0.4 too wide.", "r²SCAN+U+rVV10 can choose the wrong magnetic order, or give one to a crystal that really has none."], "caution": "The crystal's structure or ground state is in some doubt; see the notes after the results.", "structure": {"cell": {"a": 7.699, "b": 9.467, "c": 9.076, "beta": 95.07}, "sites": [["N", "4e", 0.3737, 0.0409, 0.3225], ["H", "4e", 0.2892, 0.1116, 0.3646], ["H", "4e", 0.3156, 0.0045, 0.2221], ["H", "4e", 0.3827, 0.5428, 0.8944], ["H", "4e", 0.4914, 0.0859, 0.3053], ["Cu", "2a", 0, 0, 0], ["Cu", "4e", 0.117, 0.6411, 0.1802], ["P", "4e", 0.1098, 0.1906, 0.6171], ["P", "4e", 0.3241, 0.678, 0.4804], ["O", "4e", 0.0336, 0.1622, 0.1465], ["O", "4e", 0.057, 0.0806, 0.7219], ["O", "4e", 0.0924, 0.1579, 0.4528], ["O", "4e", 0.2267, 0.565, 0.5595], ["O", "4e", 0.2751, 0.6722, 0.0209], ["O", "4e", 0.3275, 0.6563, 0.3155], ["F", "4e", 0.3131, 0.2087, 0.651], ["F", "4e", 0.4839, 0.1565, 0.952]], "relaxed_in": "r²SCAN+U+rVV10 (U = 3 eV on Cu)", "starting_structure": "a measured one from the Crystallography Open Database"}, "values": {"mean_charges_e": {"N": -1.19, "H": 0.51, "Cu": 1.34, "P": 3.88, "O": -1.49, "F": -0.84}, "charges_of_unlike_sites_e": {"O1": -1.47, "O2": -1.53, "O3": -1.49, "O4": -1.48, "O5": -1.5, "O6": -1.49}, "mean_basin_volumes_Å3": {"N": 15.2, "H": 2.4, "Cu": 10.2, "P": 2.8, "O": 14.7, "F": 15.3}}, "ground_state": {"method": "r²SCAN+U+rVV10", "program": "our DFT code", "energy_above_hull_meV_per_atom": 0, "magnetic_order": "antiferromagnetic"}, "notes_on_the_results": {"notes": ["The remaining notes are on the crystal's structure and ground state.", "The lowest calculated mixture of competing phases rests on the fitted energy of Cu, with which that metal's compounds are usually off by 0.1 eV for each of its atoms, and seldom by over 0.3. Alloys and other metal-rich compounds of Cu are left out in r²SCAN+U+rVV10, and one of them might lower the mixture."]}, "run_times": {"this_property": ["Our DFT code, r²SCAN+U+rVV10 single point with Bader charges (66 atoms, 60 k-points, spin-polarised): 3.8 min on 16 vCPUs (AMD EPYC)."]}}